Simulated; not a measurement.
{"formula": "CH3LaO7S", "space_group": "P4_3", "property": "relaxed structure and formation energy", "method": {"name": "r²SCAN+rVV10", "program": "dft", "known_error": "On molecular and organic crystals with hydrogen in our tests, none with a Hubbard U, it put 14 formation energies 0.1 eV per atom below their measured enthalpies, and made volumes 5% too small, on average. Its competing phases and elements may have used any of our builds. Put on one zero, their energies agreed within 0.13 meV per atom in nine of ten, but about one magnetic run in fifty ended in another state."}, "notes": ["The hull is built from a list of measured and predicted phases of these elements, in the same method. Most of those were relaxed by a learned potential and then loosely by DFT, which in a few left the potential's cell as it was.", "The formation energy leaves out zero-point energy, which matters with so much hydrogen.", "The groups are judged by their atoms' distances, and leave out bonds to metals.", "A label such as H1 counts that element's sites, in the structure's order.", "Our list of phases has no other structure of this formula, so none was compared.", "The gap in r²SCAN+rVV10 is typically 20 to 30% too narrow, by our tests."], "values": {"formation_energy_eV_per_atom": -1.832, "energy_above_hull_meV_per_atom": 29, "cohesive_energy_eV_per_atom": 5.06, "band_gap_eV": 4.99, "gap_is_direct": true, "least_direct_gap_eV": 4.99, "density_g_per_cm3": 3.5, "volume_Å3_per_atom": 10.86, "magnetic_order": "none", "covalent_groups_of_non_metals_per_formula_unit": {"CHO2": 1, "H2O": 1, "SO4": 1}, "dimensions_of_bonding": 3, "is_polar": true, "nearest_neighbours_Å": {"H–O": 0.97, "H–C": 1.1, "C–O": 1.25, "S–O": 1.47, "La–O": 2.42}, "neighbours": {"La": "9 O at 2.42 to 2.84 Å [1 more O at 3.24 Å]", "H1": "1 C at 1.10 Å", "H2": "1 O at 0.97 Å, facing 1 O at 1.97 Å (O–H···O 145°)", "H3": "1 O at 0.98 Å, facing 1 O at 1.74 Å (O–H···O 173°)", "C": "1 H at 1.10 Å and 2 O at 1.25 and 1.27 Å (O–C–O 122°)", "S": "4 O (1 at 1.47, 2 at 1.48 and 1 at 1.49 Å)", "O1 and O4": "1 C at 1.25 to 1.27 Å and 2 La at 2.55 to 2.84 Å", "O2, O3, O5 and O7": "1 S at 1.47 to 1.49 Å and 1 La at 2.42 to 2.57 Å", "O6": "2 H at 0.97 and 0.98 Å (104° apart) and 1 La at 2.51 Å"}, "shortest_distances_of_other_pairs_Å": {"La–C": 3.14}, "lowest_mixture_of_other_formulas": [{"formula": "(H3O)La(SO4)2·3H2O", "space_group": "P2_1/c", "share_of_atoms": 0.615, "formation_energy_eV_per_atom": -1.581, "structure_is_from": "the Materials Project"}, {"formula": "La2(CO3)3", "space_group": "I2_13", "share_of_atoms": 0.359, "formation_energy_eV_per_atom": -2.474, "structure_is_from": "our own calculations"}, {"formula": "S", "share_of_atoms": 0.026}], "energy_above_that_mixture_meV_per_atom": 29}, "measured": ["Measured at an unlisted temperature: a = 6.999 Å and c = 11.820 Å (Ju et al., Inorganic Chemistry, 2012; COD 4331350). The relaxed volume is 2.4% smaller. In the measured cell, the relaxed fractional coordinates put every atom but H within 0.15 Å of its measured place, and every H within 0.34 Å. A measured place of H is often rough, above all where it was found with X-rays, which hardly see H and put it too near the atom that it is bonded to.", "Measured: volume 11.18 Å³/atom (296 K, diffraction).", "Measured: volume 11.14 Å³/atom (293 K, diffraction)."], "structure": {"cell": {"a": 6.938, "c": 11.735}, "sites": [["La", "4a", 0.104, 0.3474, 0], ["H", "4a", -0.0042, 0.8268, 0.9583], ["H", "4a", 0.1768, 0.589, 0.7733], ["H", "4a", 0.3738, 0.5299, 0.8225], ["C", "4a", 0.0829, 0.8363, 0.0361], ["S", "4a", 0.2605, 0.3828, 0.3101], ["O", "4a", 0.0011, 0.8656, 0.3211], ["O", "4a", 0.1348, 0.4685, 0.3971], ["O", "4a", 0.1445, 0.3124, 0.2129], ["O", "4a", 0.1275, 0.6854, 0.0888], ["O", "4a", 0.2161, 0.6369, 0.6096], ["O", "4a", 0.24, 0.5548, 0.8443], ["O", "4a", 0.399, 0.5326, 0.2713]], "relaxed_in": "r²SCAN+rVV10", "before_relaxation": {"source": "a measured one from the Crystallography Open Database", "space_group": "P4_3", "cell": {"a": 6.999, "c": 11.82}, "sites": [["La", "4a", 0.1079, 0.356, 0], ["H", "4a", 0.043, 0.827, 0.9637], ["H", "4a", 0.192, 0.589, 0.7766], ["H", "4a", 0.363, 0.545, 0.8126], ["C", "4a", 0.0929, 0.8475, 0.037], ["S", "4a", 0.2498, 0.3852, 0.3084], ["O", "4a", 0.0099, 0.8565, 0.3234], ["O", "4a", 0.1273, 0.4581, 0.3985], ["O", "4a", 0.1337, 0.3298, 0.2106], ["O", "4a", 0.1368, 0.6959, 0.0862], ["O", "4a", 0.2161, 0.6504, 0.6002], ["O", "4a", 0.2464, 0.5623, 0.8436], ["O", "4a", 0.3869, 0.536, 0.2756]]}}, "notes_on_the_results": {"notes": ["DFT reaches this structure both by itself and after a learned potential has taken the relaxation's first steps. No distortion of lower symmetry was looked for, except any that an order of spins or orbitals brings, so the crystal may be unstable against one.", "Through its 9 O, La shares corners with 4 La and 4 S. Through its 4 O, S shares corners with 4 La. That count leaves out C.", "The formation energy is relative to double hcp La, H₂ molecules, graphite, orthorhombic S₈ and O₂ molecules.", "The relaxed crystal is itself among the listed phases, one from the Materials Project, and the Materials Project or the COD lists a sample in its space group.", "No moments survive from a start with parallel spins.", "The band gap is direct, at M."]}, "run_times": {"relaxation_and_ground_state": ["The learned potential PET-MAD, first guess at the structure, which DFT may not use (52 atoms): 23 s on 4 vCPUs (AMD EPYC).", "r²SCAN+rVV10 single point, 3 runs (52 atoms): from 18 s (16 k-points, spin-polarised) to 20 s (64 k-points) on 16 vCPUs (AMD EPYC), summing to 56 s.", "r²SCAN+rVV10 relaxation, 2 runs (52 atoms): 20 s (16 k-points, 10 steps) and 30 s (18 k-points, 9 steps) on 16 vCPUs (AMD EPYC).", "r²SCAN+rVV10 single point with band energies, 3 runs (52 atoms, 16 k-points): from 20 s (bands at 18 k-points) to 33 s (bands at 26 k-points) on 16 vCPUs (AMD EPYC), summing to 77 s.", "Together these used 50 vCPU-minutes."]}}